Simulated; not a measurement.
{"what": "Modifying a surface, as before an etch: N replaced by 3 Cl, on bare ZrN(100)", "coverage": "2 exchanges in the cell, which is 2.4 per nm², or 1/4 for each (1×1) cell of the unreconstructed face", "series": "The coverage changes, through 1, 2 and 4 in the cell.", "method": "Plane-wave PAW DFT in our DFT code, with a smooth cutoff centred on 570 eV, a shifted 4×4 mesh, a dipole correction, and Gaussian smearing of 0.2 eV, extrapolated to zero. Slabs and gases were relaxed in r²SCAN+rVV10. RPBE and rev-vdW-DF2 are single points on the r²SCAN+rVV10 structures and lattice, and of those only rev-vdW-DF2 has dispersion. The cell keeps the untreated lattice, so a modified layer can be strained. Energies have no zero-point, thermal or spin–orbit terms, and none is a barrier. Each slab's energy had a search for lower electronic states, spin-polarised ones included. Each gas is the lowest of a few shapes, in each functional's own lowest spin, which needn't be the measured ground state.", "starting_surface": "Zr₃₂N₃₂, over 83.8 Å². The slab was cut from the bulk crystal, with 4 atomic layers. The lowest 2 are held at the bulk's places.", "search": "Basin hopping with short anneals, on the learned potentials PET-MAD-XS and PET-MAD-S (1.6), which have no spin, tried 8,100 structures, with the added atoms on the surface, in its bonds and beneath it. The lowest structures on like materials and with other added elements were also tried here, first on a learned potential. The surface's own atoms could move, but none was added or lost beyond the exchange, which fixes only the net composition. A structure didn't count if a molecule had come off, if two like added atoms had bonded, if one lay among the held atoms, or if it stood over 6 Å above the starting top. DFT calculated 16 of them and relaxed 4, with PET-MAD-S choosing the optimiser's steps. DFT ranked them without spin, apart from the few that had a search for lower states, and then tried 2 of the others again with spin. The lowest in this cell needn't be the real surface's form, nor one that it can reach.", "known_errors": "This surface's values haven't been checked against measurements. On elemental metals, r²SCAN+rVV10 overbound 14 measured adatoms by a mean 12% of their bonds (0.41 eV), and RPBE erred by 5%. Against nine measured enthalpies of reactions among main-group gases, the bare electronic energies were off by a mean 2% (0.16 eV) in r²SCAN+rVV10, 8% in RPBE, 5% in rev-vdW-DF2 and 2% in HSE06. Against four of tungsten's fluorides, which also lack spin–orbit coupling, r²SCAN+rVV10 overbound by a mean 7% (0.9 eV). Removal energies haven't been checked against measurements, and aren't etch rates. They can jump by several eV between coverages, with how well the hole heals. Of about 1,600 whose remaining atoms another calculation also reached, a fifth were over 10% lower with the rest in its lowest known form. RPBE's removal energies can be far below the others'. In one test each on Si, TiN and HfO₂, relaxing the slabs in RPBE at its own volume raised them by 1, 5 and 19% (up to 0.65 eV), which closed under a fifth of that difference. A second search, twice as hard and from another seed, ended over 0.05 eV a cell above or below the first in 3 of 78 plain overlayers, and in 33 of 76 rebuilt layers. Those 33 differed by a median 3% of the mean reaction energy (0.04 eV), and four by over 10%. On the same structures and one k-point, VASP differed from our DFT code by a mean 0.7% in both 173 reaction energies (0.01 eV) and 100 removal energies (0.03 eV).", "lowest_structure_in_r²SCAN+rVV10": "The added atoms lie on the surface, and break none of its back bonds.", "reaction_energies_eV (negative is downhill)": [{"reaction": "N(surface) + 3 HCl(g) → 3 Cl(surface) + NH₃(g)", "mean_from_the_starting_surface": {"r²SCAN+rVV10": -4.45, "RPBE": -2.99, "rev-vdW-DF2": -3.83}, "methods_on_its_sign": "they agree", "mean_from_1_to_2_in_the_cell": {"r²SCAN+rVV10": -3.99, "RPBE": -2.22, "rev-vdW-DF2": -3.38}}, {"reaction": "N(surface) + 3/2 Cl₂(g) → 3 Cl(surface) + 1/2 N₂(g)", "mean_from_the_starting_surface": {"r²SCAN+rVV10": -6.34, "RPBE": -4.9, "rev-vdW-DF2": -5.57}, "methods_on_its_sign": "they agree"}], "taking_off_an_atom": {"about": "The energy to take one atom of the surface into the gas, alone or with ligands from within 5 Å. PET-MAD-S ranked up to 12 unlike atoms that have enough within that reach, mostly with only their own and the nearest others, and DFT relaxed what the easiest of those left behind. That had no further search, so each value is an upper bound on its reaction's energy in this cell. A lone atom was taken from a modified site. Bonds and moves are net changes, since a like atom can drop into the hole. Only these products were tried.", "from_this_surface": [{"leaves_as": "ZrCl(g)", "its_unpaired_electrons_in_r²SCAN+rVV10": 3, "energy_eV": {"r²SCAN+rVV10": 7.21, "RPBE": 5.64, "rev-vdW-DF2": 7.42}, "methods_on_the_sign": "they agree", "bonds_cut": {"Zr–N": 3, "Zr–Cl": 4}, "its_ligands": "It had 1 of its 1 ligand, but by the net change it left 1 of those behind, and took 1 from other atoms.", "atoms_tried": 4, "largest_move_of_the_rest_Å": 0.94}, {"leaves_as": "ZrCl₄(g)", "its_unpaired_electrons_in_r²SCAN+rVV10": 0, "energy_eV": {"r²SCAN+rVV10": 5.85, "RPBE": 2.95, "rev-vdW-DF2": 5.33}, "methods_on_the_sign": "they agree", "bonds_cut": {"Zr–N": 5, "Zr–Cl": 5}, "its_ligands": "It had 1 of its 4 ligands, and took 3 from other atoms.", "atoms_tried": 2, "largest_move_of_the_rest_Å": 0.24}], "from_the_starting_surface": [{"leaves_as": "Zr(g)", "its_unpaired_electrons_in_r²SCAN+rVV10": 4, "energy_eV": {"r²SCAN+rVV10": 8.88, "RPBE": 8.31, "rev-vdW-DF2": 9.48}, "methods_on_the_sign": "they agree", "bonds_cut": {"Zr–N": 5}, "atoms_tried": 1, "largest_move_of_the_rest_Å": 0.18}]}, "the_modified_layer": {"about": "All in r²SCAN+rVV10, as means over each group. For the surface's own atoms, two numbers are the values before and after the modification. Bonds are judged by distance. A back bond joins two of the starting surface's atoms, other than H and terminal groups, and counts as broken once it's 25% longer or another atom has gone into it. ICOHP (more negative for a stronger covalent bond, and not a bond energy) and the bond order ICOBI come from our DFT code's own, still provisional projection, and compare only between bonds of the same elements. Bader's charges are left out where their basins are in doubt. Löwdin's depend on the projection, and show only trends.", "added_atoms": [{"atoms": "2 Cl, bonded to 4 Zr", "height_over_those_Å": 1.56, "Bader_charge_e": -0.78, "Löwdin_charge_e": -0.25, "Cl–Zr": {"length_Å": 2.839, "range_Å": [2.8, 2.87], "ICOHP_eV": -1.76, "ICOBI": 0.27}}, {"atoms": "2 Cl, bonded to 1 Zr", "height_over_those_Å": 2.38, "Bader_charge_e": -0.65, "Löwdin_charge_e": -0.31, "Cl–Zr": {"length_Å": 2.394, "ICOHP_eV": -5.19, "ICOBI": 0.89}}, {"atoms": "2 Cl, bonded to 2 Zr", "height_over_those_Å": 2.16, "Bader_charge_e": -0.68, "Löwdin_charge_e": -0.34, "Cl–Zr": {"length_Å": 2.66, "ICOHP_eV": -2.71, "ICOBI": 0.44}}], "lowest_and_highest_added_atom_over_the_starting_top_Å": [1.56, 2.44], "mean_distance_to_the_nearest_like_added_atom_Å": {"Cl": 3.45}, "the_surface's_atoms": [{"atoms": "2 Zr, bonded to 1 Cl of the added atoms", "rise_Å": 0.21, "Bader_charge_e": [1.99, 2.2], "change_of_Löwdin_charge_e": 0.09, "back_bonds_an_atom": {"before": 5.0, "kept": 5.0}, "kept_back_bonds": {"to": "N", "length_Å": [2.268, 2.295], "ICOHP_eV": [-3.69, -3.33], "ICOBI": [0.581, 0.489]}}, {"atoms": "6 Zr, bonded to 2 Cl of the added atoms", "rise_Å": 0.17, "Bader_charge_e": [1.99, 1.86], "change_of_Löwdin_charge_e": -0.04, "back_bonds_an_atom": {"before": 5.0, "kept": 3.7, "lost_in_the_exchange": 1.3}, "kept_back_bonds": {"to": "N", "length_Å": [2.258, 2.27], "ICOHP_eV": [-3.73, -3.52], "ICOBI": [0.591, 0.556]}}], "broken_back_bonds_in_the_cell": 0}, "levels_eV": {"work_function_before_and_after": {"r²SCAN+rVV10": [2.29, 5.32], "RPBE": [2.13, 5.15], "rev-vdW-DF2": [2.72, 5.45]}, "its_change": {"r²SCAN+rVV10": 3.03, "RPBE": 3.02, "rev-vdW-DF2": 2.72}}, "other_structures": {"others_that_r²SCAN+rVV10_relaxed_to_within_0.01_to_0.2_eV_a_cell": 3, "some_with_other_sites_or_bonds (which needn't be the next lowest)": [{"r²SCAN+rVV10_energy_above_this_one_eV_a_cell": 0.01, "added_atoms": "3 Cl bonded to 2 Zr; 2 Cl bonded to 4 Zr; 1 Cl bonded to 1 Zr. Broken bonds of the surface's own: 0."}]}, "structure": {"about": "Relaxed in r²SCAN+rVV10, in Cartesian Å, and without its 32 deepest atoms.", "cell": [[9.154, 0.0, 0.0], [0.0, 9.154, 0.0], [0.0, 0.0, 26.0]], "added": ["Cl 4.77 8.96 11.36", "Cl 2.10 2.48 11.36", "Cl 3.43 5.72 11.13", "Cl 8.01 1.14 11.13", "Cl 0.03 6.90 10.48", "Cl 6.84 4.55 10.48"], "others": ["Zr 4.57 0.01 8.98", "Zr 2.30 2.28 8.98", "Zr 4.48 4.58 8.97", "Zr 6.87 2.19 8.97", "Zr 2.39 6.86 8.97", "Zr 9.15 0.10 8.97", "Zr 0.06 4.51 8.88", "Zr 6.80 6.93 8.88", "N 4.59 2.30 8.83", "N 2.28 9.14 8.83", "N 6.83 9.12 8.71", "N 4.62 6.90 8.71", "N 2.25 4.54 8.71", "N 0.04 2.33 8.71", "N 2.30 6.87 6.67", "N 0.00 0.01 6.67", "N 4.57 4.57 6.67", "N 6.86 2.28 6.67", "N 2.30 2.28 6.65", "N 4.57 0.01 6.65", "N 6.85 6.88 6.63", "N 0.02 4.56 6.63", "Zr 9.15 6.86 6.58", "Zr 6.87 4.58 6.58", "Zr 2.28 9.14 6.56", "Zr 4.59 2.30 6.56", "Zr 6.87 0.00 6.55", "Zr 2.29 4.58 6.55", "Zr 4.58 6.86 6.55", "Zr 9.15 2.29 6.55"]}, "run_times": ["r²SCAN+rVV10 relaxation of the starting surface in our DFT code, with other functionals' single points (64 atoms): 1,320 s on 16 vCPUs (AMD EPYC).", "r²SCAN+rVV10 relaxations of a gas in our DFT code, with other functionals' single points, 7 runs (1 to 5 atoms): 56 to 1,757 s each on 8 vCPUs (AMD EPYC, Intel Xeon).", "relaxations with the treatment undone, on the learned potential PET-MAD-S (1.6): 34 s on 32 vCPUs (Intel Xeon 6975P-C).", "r²SCAN+rVV10 relaxations of the surfaces that products leave behind, in our DFT code, with other functionals' single points, 3 runs (63 to 66 atoms): 654 to 1,810 s each on 32 vCPUs (AMD EPYC, AMD EPYC 9755, Intel Xeon).", "basin hopping on the learned potentials PET-MAD-XS and PET-MAD-S (1.6), 2 runs (68 atoms): 535 to 661 s each on 16 vCPUs (Intel Xeon).", "r²SCAN+rVV10 relaxations of a coverage's candidates in our DFT code, with other functionals' single points, 2 runs (68 atoms): 778 to 1,747 s each on 32 vCPUs (AMD EPYC).", "relaxations with a learned potential, and not DFT, 2 runs (68 atoms): 1 to 2 s each on one shared H100."]}